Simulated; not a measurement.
{"series": "Single impacts of Cl at 25 eV on a free sheet of graphene, along the normal", "what_changes": "the aim", "about": "These values are gathered from the members' own records, and the series may have further members that aren't given here. A pair of members is compared in the methods that have both. The methods disagree on it if two put it in opposite orders, each by more than any stated margin, and it's otherwise too close to tell if one is within that margin. Signs are counted likewise. A percentage is null where the mean size is within the margin. Agreement between methods doesn't show that they're right.", "quantities": [{"quantity": "the share of its energy that the projectile takes away, in %", "methods_and_checks": ["Each value is from one trajectory of a neutral atom into a slab at rest, by Born–Oppenheimer dynamics in VASP in the functional that is named. It hasn't been checked against measurements. The periodic cells are small, which can change what leaves and the damage. Such cells were tested against much larger ones with Ar, on a learned potential. Where either cell lost an atom off its top, both lost as many in about 70%. The counts of broken bonds differed by 28% of their mean. Bonds are judged by distance."], "members": [{"member": "a point 0.1 Å from the highest C atom", "note": "In r²SCAN: The Cl is reflected, and keeps 0.91 eV (3.6% of its energy). Nothing else leaves within 344 fs. No bond is left broken or new.", "r²SCAN": 3.6}, {"member": "point 1 of an evenly scattered sequence", "note": "In r²SCAN: The Cl is reflected, and keeps 1.33 eV (5.3% of its energy). Nothing else leaves within 163 fs. No bond is left broken or new.", "r²SCAN": 5.3}]}, {"quantity": "the projectile's greatest depth beneath the host's highest atom, in Å", "methods_and_checks": ["Each value is from one trajectory of a neutral atom into a slab at rest, by Born–Oppenheimer dynamics in VASP in the functional that is named. It hasn't been checked against measurements."], "members": [{"member": "a point 0.1 Å from the highest C atom", "r²SCAN": -0.46}, {"member": "point 1 of an evenly scattered sequence", "r²SCAN": -0.49}]}, {"quantity": "the greatest kinetic energy of any of the slab's atoms, in eV", "methods_and_checks": ["Each value is from one trajectory of a neutral atom into a slab at rest, by Born–Oppenheimer dynamics in VASP in the functional that is named. It hasn't been checked against measurements."], "members": [{"member": "a point 0.1 Å from the highest C atom", "r²SCAN": 12.76}, {"member": "point 1 of an evenly scattered sequence", "r²SCAN": 2.42}]}, {"quantity": "the potential energy at the step with the greatest force on the projectile, in eV", "methods_and_checks": ["Single points in VASP on structures from one r²SCAN trajectory for each member, counted from the slab at rest and the projectile far away. All the methods share those structures, and what an impact leaves is partly chance, so their agreement doesn't make a jump between members a trend. No such energy has been checked against a measurement."], "members": [{"member": "a point 0.1 Å from the highest C atom", "r²SCAN": 11.99, "r²SCAN+rVV10": 11.85, "PBEsol": 11.06, "RPBE": 12.44}, {"member": "point 1 of an evenly scattered sequence", "r²SCAN": 13.77, "r²SCAN+rVV10": 13.61, "PBEsol": 12.44, "RPBE": 13.96}], "agreement": {"margin": 0.2, "all methods": {"on_each_member's_sign": {"agree": 2, "disagree": 0}, "on_each_pair's_order": {"agree": 1, "disagree": 0}}, "r²SCAN+rVV10 against r²SCAN": {"on_each_member's_sign": {"agree": 2, "disagree": 0}, "on_each_pair's_order": {"agree": 1, "disagree": 0}, "mean_difference": -0.15, "mean_absolute_difference_as_percent_of_the_mean_size": 1.2, "mean_absolute_difference_in_changes_between_members_as_percent_of_their_mean_size": 1.1}, "PBEsol against r²SCAN": {"on_each_member's_sign": {"agree": 2, "disagree": 0}, "on_each_pair's_order": {"agree": 1, "disagree": 0}, "mean_difference": -1.13, "mean_absolute_difference_as_percent_of_the_mean_size": 8.8, "mean_absolute_difference_in_changes_between_members_as_percent_of_their_mean_size": 22.5}, "RPBE against r²SCAN": {"on_each_member's_sign": {"agree": 2, "disagree": 0}, "on_each_pair's_order": {"agree": 1, "disagree": 0}, "mean_difference": 0.32, "mean_absolute_difference_as_percent_of_the_mean_size": 2.5, "mean_absolute_difference_in_changes_between_members_as_percent_of_their_mean_size": 14.6}}}]}